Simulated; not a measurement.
{"kind": "the pinning of a ferroelectric domain wall by a point defect", "material": "HfO₂", "phase": "the polar orthorhombic phase (Pca2₁), with its long axis a, its polar and spacer layers of oxygen stacked along b, and its polar axis c. Its non-polar parent is taken as the cubic fluorite", "condition": "on its own relaxed lattice", "wall": "180° wall on (010), with the tetragonal pattern reversed and the polar layers in register, which is locally Pbca", "domains": "B is A under the operation (a,b,−c) about a cation's site of the cubic fluorite. The tetragonal pattern is the oxygen columns' alternating shift along a.", "route": "As the wall moves, the threefold oxygens pass through the cations' plane, into the next tetrahedron along c. A layer that is half switched shears towards the monoclinic phase, and isn't counted as a form of this wall.", "defect": "La in place of Hf, with a charge of −1", "site": "at (0, 0, 0) of the non-polar parent's cell", "method": "Plane-wave PAW DFT at 0 K, with no applied field and no zero-point energy, in our DFT code, whose builds are named with the runs below. The main method is r²SCAN+rVV10, on whose forces the structures were relaxed. The periodic cell has 336 sites and two walls, and is 35 Å long. Its vectors are held at the clean cell's, midway through a step. The defect repeats every 10.5 Å along the wall, one to 106 Å², and every energy is for that area. A uniform background balances its charge, with no correction. Its images make a charged sheet, whose field can attract a wall that is more polarisable than a domain. One wall was put at 4 places, 5.0 Å apart. At each, the defect began on its own site, wherever the switching had carried that, and its diffusion wasn't searched. Deep in a domain the defect lies 11.3 Å or more from either wall. Each time DFT relaxed it, the learned potential PET-MAD then relaxed 11 shaken copies, and DFT tried the lowest other forms that it found, and those from the wall's other places, if any. PET-MAD also relaxed up to 10 starts each time with one nearby oxygen moved by about 1 Å. DFT tried up to three low forms from those, and any like forms from the other places, short of a hop, which lowered none of the structures. A wall's stated distance leaves out any slide or lean of under a fifth of a step. At its lowest place, the host's moves and any empty site count from a clean cell whose wall lies only about there, which can shift them by 0.1 Å or more. A climbing elastic band joins each place to the next. It began on the clean wall's path, and on another too where PET-MAD found a lower one from other orders of the moving rows. The values in r²SCAN, PBEsol, LDA and HSE06 are single points on the main method's structures, stretched to each one's own lattice, which tend to agree better than separate relaxations would. Our DFT code's energies are on a shifted 2×2×1 k-mesh, at a cutoff of 540 eV (510 in HSE06). Its search for lower electronic states was on for each of those points, which were closed shells, without spin.", "numerical_checks": "For 55 cases in AlN, GaN and ZnO, a cell of 1.5 or 2 times the area, with longer columns, changed 54 bindings by 0.012 eV on average (7% of their mean size, and 0.15 eV at most, though some under 0.04 eV rose by half or more), and one by 0.22 eV, or 46% (GaN's N vacancy with a charge of +3, which took another form in the wider cell). But the barrier through the defect, less the clean wall's, fell in 46 of the 47 that have one, on average by about 100% of its mean size, and in nine enough to change its sign. For three defects in PbTiO₃, at 2.25 times the area, those two changes were 27% and 87%. For six at HfO₂'s Pbca wall, at twice the area, they were 7% and 104%, and for a charged vacancy the second changed sign. At another of HfO₂'s (010) walls three bindings fell by 8 to 38%, most for a charged vacancy that had held the wall partway through a step. So barriers, and such bindings, hold only for the cell that is named. Other walls of fluorites, and the niobates, hadn't been compared so. In 16 cases VASP's bindings on the same structures differed by 4% on average. Three times as many shaken copies changed none of 15 defects in AlN, HfO₂ and PbTiO₃ by over 1 meV, but shakes can miss a lower form altogether. Only fluorites can have had such starts, and the method says if they did. ", "series": ["The 180° wall on (010), with the tetragonal pattern reversed and the polar layers in register, which is locally Pbca, moving so that the threefold oxygens pass through the cations' plane, into the next tetrahedron along c, in HfO₂, on its own relaxed lattice, with a defect at (0, 0, 0) of the non-polar parent's cell, in a supercell of 336 sites, changing the defect", "The 180° wall on (010), with the tetragonal pattern reversed and the polar layers in register, which is locally Pbca, moving so that the threefold oxygens pass through the cations' plane, into the next tetrahedron along c, in HfO₂, with La in place of Hf, with a charge of −1, at (0, 0, 0) of the non-polar parent's cell, changing the cell's width", "The 180° wall on (010), with the tetragonal pattern reversed and the polar layers in register, which is locally Pbca, moving so that the threefold oxygens pass through the cations' plane, into the next tetrahedron along c, with La in place of a cation, with a charge of −1, at (0, 0, 0) of the non-polar parent's cell, in a supercell of 336 sites, changing the crystal"], "lab_check": "No measured wall energy, barrier or binding energy was found for HfO₂ or ZrO₂, so these values are unchecked. Of the first twelve 180° walls calculated in Hf₀.₅Zr₀.₅O₂, the main method's lowest is the one that is locally Pbca, which is the one that has been imaged (PMC8814215). That is a weak test, since earlier calculations agree. A preprint's line scans find more La at two of HfO₂'s walls than in the domains (arXiv:2603.15041), and our mark, set beforehand, was that La paired with a vacancy binds by over 0.05 eV at more than half of the walls. It does so at four of the six that were calculated, one of them by only 0.07 eV, and the other two give no binding, since the vacancy hops. That too is weak, as it tests only a sign, and our rule for telling a hop was settled after those runs.", "frame": "The wall lies in the xy plane, with the domain A above it and B below, and a step moves it upwards, so that B grows. From the non-polar parent, A's cations are shifted against its anions towards +x, and B's towards −x, and at a 90° wall both towards +z as well. A row is a line of atoms along x.", "meanings": "The binding energy is how far the lowest of the wall's places lies below the defect deep in the domain that it prefers. It's about zero or negative for a defect that repels the wall. The highest climb is the largest rise from any place to a later one as the wall passes, where steps beyond those calculated are taken to have the clean barrier.", "binding_energy_eV": {"r²SCAN+rVV10": 0.088, "r²SCAN": 0.087, "PBEsol": 0.077, "LDA": 0.077, "HSE06": 0.082}, "energy_deep_in_B_less_that_deep_in_A_eV": {"r²SCAN+rVV10": 0.0, "r²SCAN": -0.001, "PBEsol": -0.001, "LDA": 0.0, "HSE06": -0.002}, "clean_wall's_barrier_eV": {"r²SCAN+rVV10": 1.57, "r²SCAN": 1.609, "PBEsol": 1.488, "LDA": 1.542, "HSE06": 1.72}, "barrier_of_the_step_through_the_defect_upwards_and_downwards_eV": {"r²SCAN+rVV10": [1.656, 1.544], "r²SCAN": [1.714, 1.616], "PBEsol": [1.584, 1.483], "LDA": [1.619, 1.507], "HSE06": [1.821, 1.74]}, "highest_climb_to_pass_the_defect_upwards_and_downwards_eV": {"r²SCAN+rVV10": [1.786, 1.698], "r²SCAN": [1.814, 1.727], "PBEsol": [1.683, 1.607], "LDA": [1.749, 1.672], "HSE06": [1.909, 1.827]}, "agreement": "The methods agree on the sign of the defect's binding energy to the wall, and span 12% of the largest value. The methods agree on the sign of the barrier of the step through the defect, as the mean of its two directions, less the clean wall's, and span 65% of the largest value. The methods agree on the sign of the highest climb to pass the defect, in the harder direction, less the clean wall's barrier, and span 12% of the largest value.", "as_the_wall_passes": {"states": ["defect deep in A", "wall 8.8 Å below the defect", "top of band 1", "wall 3.8 Å below the defect", "top of band 2", "wall 1.2 Å above the defect", "top of band 3", "wall 6.3 Å above the defect", "defect deep in B"], "energies_eV": {"r²SCAN+rVV10": [0.0, -0.009, 1.487, -0.089, 1.568, 0.024, 1.697, 0.01, 0.0], "r²SCAN": [0.0, -0.008, 1.531, -0.088, 1.626, 0.01, 1.726, 0.01, -0.001], "PBEsol": [0.0, -0.007, 1.424, -0.077, 1.506, 0.023, 1.606, 0.009, -0.001], "LDA": [0.0, -0.007, 1.476, -0.077, 1.542, 0.035, 1.672, 0.01, 0.0], "HSE06": [0.0, -0.008, 1.649, -0.084, 1.737, -0.003, 1.826, 0.009, -0.002]}}, "in_r²SCAN+rVV10": {"clean_wall_energy_mJ_per_m2": -39, "single_domain": {"lattice_Å": {"a": 5.231, "b": 5.018, "c": 5.043}, "change_of_polarisation_as_the_wall_passes_by_Berry_phases_µC_per_cm2": 136.1}, "deep_in_A": {"La in place of Hf": {"distances_to_the_nearest_counter_ions_Å": [2.22, 2.3, 2.37, 2.4, 2.41, 2.43, 2.46, 3.02], "Bader_charge": 2.14}, "furthest_move_of_a_host_atom": "O, by 0.32 Å"}, "deep_in_B": {"La in place of Hf": {"distances_to_the_nearest_counter_ions_Å": [2.22, 2.3, 2.37, 2.4, 2.41, 2.43, 2.46, 3.02], "Bader_charge": 2.14}, "furthest_move_of_a_host_atom": "O, by 0.32 Å"}, "at_the_lowest_of_the_wall's_places": {"La in place of Hf": {"distances_to_the_nearest_counter_ions_Å": [2.23, 2.3, 2.36, 2.41, 2.42, 2.44, 2.46, 3.05], "Bader_charge": 2.14}, "furthest_move_of_a_host_atom": "O, by 0.35 Å"}}, "from_the_last_filled_level_to_the_first_empty_one_on_the_k-mesh_deep_in_A_deep_in_B_and_at_the_lowest_place_eV": {"about": "The charged sheet bends the bands across this cell, which can narrow these by 1 eV or more, and in a squat cell its images can widen them. So they're neither the crystal's gap nor a lone defect's level.", "r²SCAN+rVV10": [4.66, 4.67, 4.7], "HSE06": [5.78, 5.78, 5.82], "with_the_walls_and_no_defect": {"r²SCAN+rVV10": 4.97, "HSE06": 6.1}}, "structure_in_r²SCAN+rVV10": {"about": "The atoms within 3.9 Å of the defect at the lowest of the wall's places, in Å from it.", "atoms": ["La 0.000 0.000 0.000", "O 0.728 -0.716 -1.980", "O -1.353 -1.422 1.199", "O 0.761 2.036 -0.930", "O 1.354 -1.580 1.218", "O -2.151 0.667 -0.881", "O 1.346 1.274 1.586", "O -1.337 1.374 1.539", "O -1.763 -1.936 -1.573", "O 3.164 0.592 -0.874", "O 0.665 -3.271 -0.855", "Hf 2.535 2.397 0.104", "Hf -2.553 2.401 0.113", "Hf 2.527 -0.234 2.440", "Hf -2.538 -0.229 2.456", "Hf -0.008 -2.547 2.474", "O 0.682 -0.740 3.432", "Hf -2.520 -0.250 -2.609", "Hf 0.013 2.717 2.417", "Hf 0.061 -2.513 -2.658", "Hf 2.590 -0.252 -2.644", "Hf 0.049 2.759 -2.619", "Hf -2.513 -2.856 0.120", "Hf 2.553 -2.871 0.105", "O -1.187 1.182 -3.507"]}, "run_times": ["r²SCAN+rVV10 relaxation of the unit cell in our DFT code, with starts or steps proposed by the learned potential PET-MAD, and its Berry phases (12 atoms): 73 s on 8 vCPUs (AMD EPYC).", "r²SCAN+rVV10 relaxations and elastic bands of a clean wall in our DFT code, with starts or steps proposed by the learned potential PET-MAD (84 atoms): 2,595 s on 8 vCPUs (AMD EPYC).", "r²SCAN+rVV10 single points in our DFT code, with a search for lower electronic states (84 atoms): 558 s on 8 vCPUs (AMD EPYC).", "r²SCAN+rVV10 relaxations and elastic bands of the clean wall in the defect's cell, in our DFT code, with starts or steps proposed by the learned potential PET-MAD (336 atoms): 10,434 s on 32 vCPUs (AMD EPYC).", "r²SCAN+rVV10 relaxations of the defect with the wall at one place, in our DFT code, with starts or steps proposed by the learned potential PET-MAD, 6 runs (336 atoms): 570 to 747 s each on 32 vCPUs (AMD EPYC).", "r²SCAN+rVV10 relaxations in our DFT code, where the defect's forms at the wall's places differed, from each other's: 7 s on 32 vCPUs (AMD EPYC).", "a search by the learned potential PET-MAD for forms of the defect with one anion moved far, and r²SCAN+rVV10 relaxations in our DFT code of any low ones, 6 runs: 127 to 395 s each on 32 vCPUs (AMD EPYC, Intel Xeon).", "r²SCAN+rVV10 elastic bands of one step of the wall, in our DFT code, with starts or steps proposed by the learned potential PET-MAD, 3 runs (336 atoms): 4,812 to 5,253 s each on 32 vCPUs (AMD EPYC).", "r²SCAN+rVV10 single points in our DFT code, with a search for lower electronic states, 2 runs (336 atoms): 2,809 to 5,739 s each on 32 vCPUs (AMD EPYC).", "r²SCAN relaxation of the unit cell in our DFT code, with starts or steps proposed by the learned potential PET-MAD, and its Berry phases (12 atoms): 61 s on 8 vCPUs (AMD EPYC).", "r²SCAN single points in our DFT code, with a search for lower electronic states, 2 runs (336 atoms): 3,114 to 5,277 s each on 32 vCPUs (AMD EPYC).", "PBEsol relaxation of the unit cell in our DFT code, with starts or steps proposed by the learned potential PET-MAD, and its Berry phases (12 atoms): 63 s on 8 vCPUs (AMD EPYC).", "PBEsol single points in our DFT code, with a search for lower electronic states, 2 runs (336 atoms): 504 to 1,348 s each on 32 vCPUs (AMD EPYC).", "LDA relaxation of the unit cell in our DFT code, with starts or steps proposed by the learned potential PET-MAD, and its Berry phases (12 atoms): 55 s on 8 vCPUs (AMD EPYC).", "LDA single points in our DFT code, with a search for lower electronic states, 2 runs (336 atoms): 631 to 1,480 s each on 32 vCPUs (AMD EPYC).", "HSE06 relaxation of the unit cell in our DFT code, with starts or steps proposed by the learned potential PET-MAD (12 atoms): 63 s on 8 vCPUs (AMD EPYC).", "HSE06 single points in our DFT code, with a search for lower electronic states (336 atoms): 404 s on one H200.", "HSE06 single points in our DFT code, with a search for lower electronic states (336 atoms): 809 s on one H100."]}